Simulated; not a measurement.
{"formula": "GdPt2", "space_group": "Fd-3m", "property": "Mössbauer parameters", "of": {"nucleus": "155Gd"}, "method": {"name": "r²SCAN", "program": "dft", "known_error": "In our tests its isomer shifts missed 17 measured ones by 0.02 mm/s on average, of a range of 0.7."}, "notes": ["The parameters are for atoms at rest. Velocities are for the γ ray of 86.5 keV.", "The isomer shift is against a source in SmPd₃, from the density at the nucleus by a straight line that is fitted to the measured shifts of 17 sites. Thirteen of those sites are in closely related silicides, and none is in an oxide.", "The values leave out spin–orbit coupling.", "The remaining notes are on the crystal's structure and ground state.", "A real form can lie above another if it is made at high pressure or temperature. DFT can also misrank two forms, as r²SCAN puts rutile above anatase, and hcp Co above bcc.", "r²SCAN can choose the wrong magnetic order in a metal."], "caution": "The crystal's structure or ground state is in some doubt; see the notes after the results.", "structure": {"origin_choice": 2, "cell": {"a": 7.676}, "sites": [["Gd", "8a", 0.125, 0.125, 0.125], ["Pt", "16d", 0.5, 0.5, 0.5]], "relaxed_in": "r²SCAN", "starting_structure": "a measured one from the Crystallography Open Database"}, "values": {"sites": {"Gd": {"isomer_shift_mm_per_s": 0.24, "quadrupole_coupling_mm_per_s": 0}}}, "ground_state": {"method": "r²SCAN", "program": "dft", "energy_above_hull_meV_per_atom": 17, "magnetic_order": "ferromagnetic", "kind_of_order_is_decided_in_this_method": false}, "notes_on_the_results": {"notes": ["No hyperfine field is given, since in our tests at Eu and Gd its contact part was 3 to 8 times the whole measured field.", "The remaining notes are on the crystal's structure and ground state.", "The crystal lies 17 meV per atom above another structure of this formula, one from our own calculations in space group Cmcm.", "The magnetic order is undecided, since the lowest states are too close to rank with confidence."]}, "run_times": {"this_property": ["r²SCAN single point with electric field gradients (6 atoms, 15×15×15 k-mesh, spin-polarised): 33 s on 16 vCPUs (AMD EPYC).", "r²SCAN single point with electric field gradients (6 atoms, 12×12×12 k-mesh, spin-polarised): 46 s on 4 vCPUs (AMD EPYC).", "Together these used 12 vCPU-minutes."]}}